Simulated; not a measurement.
{"title": "Diffusion of Sb through TiN, by Ti vacancies", "series": ["Guests in TiN, on the Ti site", "Sb in conducting nitrides, on a metal's site"], "method": "Plane-wave PAW DFT in our DFT code, in a neutral periodic cell of the ideal crystal, of fixed size, at 0 K, with no zero-point energy or spin–orbit coupling. The learned potential PET-OMat-S 1.0 proposed starting structures, and gives none of the values. r²SCAN relaxed them with quicker settings: a 2×2×2 k-mesh, a smearing of 0.2 eV, coarser grids, larger cores for a host's late metals, and plane waves that fade out around 390 eV. r²SCAN's energies are single points at those structures, on a 6×6×6 mesh (interpolated from a coarser one) with that cutoff at 510 eV and a search for lower electronic and magnetic states, and are extrapolated from a smearing of 0.1 eV to none. PBEsol, RPBE and optB86b-vdW gave single points on the coarse mesh, with spin only where r²SCAN has moments and with those structures stretched to each one's own lattice, and take r²SCAN's correction for the mesh.", "search": "The potential found 5 forms and tried 44 paths between them. r²SCAN then made 6 relaxations, screened the saddles that could matter by single points, and made 6 climbing-image elastic bands, from bent starts. No saddle's vibrations were calculated. The search allows one vacancy, within 5.4 Å of the guest, and at most one host atom on a wrong site, so it leaves out clusters of vacancies. This is diffusion through the perfect lattice, while in a real film grain boundaries are often much faster.", "definitions": "The migration barrier is the highest saddle of the lowest path found on which the guest can travel without end, over the defect's lowest form. The pair has to travel as a whole, so the vacancy must also get round the guest, or leave it and come back. A binding energy is positive where the two attract. The activation energies are the highest saddle over the lone guest on its site, with and without the cost of making the vacancy, and hold at low temperature while few guests are paired. But where a vacancy costs less than the binding energy, most guests on these sites are paired in equilibrium, so the one with equilibrium vacancies counts from the pair, and equals the migration barrier. Clusters aren't allowed for. A guest that prefers another sort of site has to pay that difference too. A removed host atom goes to a reservoir at either of two limits. Each is where the host meets that pure element (hexagonal close-packed Ti; N₂ gas) or, if that comes first, where the other element's vacancies cost nothing. Each method has its own limits, which are named as in r²SCAN. These are outer bounds, which ignore antisites, the host's other compounds and any that the guest would form. A relaxation volume is by how much the defect would swell a free crystal, and directions are on the conventional cell's three axes.", "known_errors": "Against measurements, the main method's activation energies with equilibrium vacancies, taken at a pure element's chemical potential or midway between the two and not at these records' narrower limits, were 51% off on average (2.25 eV, and at worst 101% too high, for Mo in MoSi₂) for 10 cases in TiC, ZrC, NbC, NiAl, MoSi₂, TiSi₂, CoSi₂ and TiN, and 9 were too high. That misses our mark for the values. The other functionals erred alike. The cell's size and the search's limits explain a part. The rest, which wasn't tested, is probably that real samples are off stoichiometry, and diffuse by clusters of defects or along boundaries. So diffusion in a real film may be many decades faster. The barrier wasn't checked apart from the other terms. In tests, a final mesh 1.6 times as dense moved 9 barriers by 0.01 eV on average (0.4% of their size, and 0.03 eV at most), and 21 vacancies' formation energies by 0.03 eV on average (1.4% of their size, and 0.13 eV at most). Cells of twice the size moved 14 barriers by 0.09 eV on average (3.0% of their size, and 0.39 eV at most), and 12 vacancies' formation energies by 0.07 eV on average (2.3% of their size, and 0.29 eV at most). VASP in our DFT code's place moved 7 barriers by 0.01 eV on average (0.3% of their size, and 0.02 eV at most), and 4 vacancies' formation energies by 0.01 eV on average (0.3% of their size, and 0.02 eV at most). The search can miss a lower path or form. Of 53 routes that a test searched again, twice as hard and with other potentials, 4 ended with a saddle or a resting form over 0.1 eV lower, and 2 with one that much higher, by up to 23% of the barrier. Binding energies are less sure in proportion. The denser mesh moved 7 of them by 0.03 eV on average (9% of their size, and 0.06 eV at most), and the larger cells moved 10 by 0.04 eV (10%, and 0.14 eV at most).", "host": {"name": "TiN", "structure": "rock salt", "space_group": "Fm-3m (225)", "r²SCAN lattice constants, Å": [4.232, 4.232, 4.232], "r²SCAN bulk modulus, GPa": 296, "supercell": "128 sites, at least 11.97 Å from their images", "formation energy, eV per atom": {"r²SCAN": -1.95, "PBEsol": -1.93, "RPBE": -1.52, "optB86b-vdW": -1.94}, "r²SCAN mean Bader charges, e": {"Ti": 1.83, "N": -1.83}, "r²SCAN chemical potentials, in eV from the pure elements'": {"Ti-rich (where N vacancies cost nothing)": {"Ti": -0.89, "N": -3.01}, "N-rich (where Ti vacancies cost nothing)": {"Ti": -3.11, "N": -0.8}}}, "values": {"migration barrier, eV": {"r²SCAN": 3.76, "PBEsol": 3.88, "RPBE": 3.38, "optB86b-vdW": 3.74}, "vacancy's formation energy, eV": {"against pure Ti": {"r²SCAN": 3.11, "PBEsol": 3.63, "RPBE": 2.75, "optB86b-vdW": 3.46}, "Ti-rich (where N vacancies cost nothing)": {"r²SCAN": 2.22, "PBEsol": 2.54, "RPBE": 1.76, "optB86b-vdW": 2.52}, "N-rich (where Ti vacancies cost nothing)": {"r²SCAN": 0.0, "PBEsol": 0.0, "RPBE": 0.0, "optB86b-vdW": 0.0}}, "activation energy with equilibrium vacancies, eV": {"Ti-rich (where N vacancies cost nothing)": {"r²SCAN": 5.6, "PBEsol": 6.01, "RPBE": 4.81, "optB86b-vdW": 5.87}, "N-rich (where Ti vacancies cost nothing)": {"r²SCAN": 3.76, "PBEsol": 3.88, "RPBE": 3.38, "optB86b-vdW": 3.74}}, "binding energy of the lowest pair, eV": {"r²SCAN": 0.37, "PBEsol": 0.41, "RPBE": 0.34, "optB86b-vdW": 0.38}, "activation energy at a fixed concentration of vacancies, eV": {"r²SCAN": 3.39, "PBEsol": 3.47, "RPBE": 3.04, "optB86b-vdW": 3.36}, "r²SCAN binding energy of a pair 5.18 Å apart, partly with the quicker settings, eV": 0.08, "the path's highest hop that moves the guest": {"in which": "the guest moves 2.69 Å", "its top over the lowest pair, eV": {"r²SCAN": 2.68, "PBEsol": 2.7, "RPBE": 2.35, "optB86b-vdW": 2.51}}, "directions": "That barrier is for travel in all three dimensions.", "agreement": "r²SCAN, PBEsol, RPBE and optB86b-vdW put the migration barrier from 3.38 to 3.88 eV, a spread of 13% of r²SCAN's value."}, "rates": {"about": "Each is log₁₀ of a rate in s⁻¹, as ν exp(−E/kT) with that functional's energy. ν is 7 THz, the frequency in a sine-shaped well of the limiting hop's r²SCAN height, length and mass. That leaves out the entropy and the number of equivalent hops, which can add two or more decades, and an error of 0.1 eV is 0.75 decades at 400 °C.", "one pair's passages over the highest saddle": {"100 °C": {"r²SCAN": -37.9, "PBEsol": -39.6, "RPBE": -32.8, "optB86b-vdW": -37.7}, "400 °C": {"r²SCAN": -15.3, "PBEsol": -16.2, "RPBE": -12.5, "optB86b-vdW": -15.1}, "800 °C": {"r²SCAN": -4.8, "PBEsol": -5.4, "RPBE": -3.0, "optB86b-vdW": -4.7}}}, "the lowest form, in r²SCAN": {"form": "The guest is on a site of Ti, 0.15 Å from its centre. Empty site: Ti (2.8 Å from the guest).", "guest's nearest atoms' distances, Å": {"N": [2.06, 2.06, 2.12, 2.13, 2.19, 2.19]}, "guest's Bader charge, e": 2.35, "guest's Bader volume, Å³": 10.3, "guest's moment, μB": 0.0, "relaxation volume, Å³": 4.5, "atoms around the guest (x y z from it, Å)": "N 0.00 2.05 -0.21; N 0.00 -0.22 2.05; N 2.12 -0.10 -0.10; N -2.12 -0.11 -0.11; N 0.00 -2.19 -0.10; N 0.00 -0.10 -2.19; Ti -2.16 -0.07 2.08; Ti -2.16 2.08 -0.07; Ti 2.16 -0.07 2.08; Ti 2.16 2.08 -0.07; Ti 0.00 -2.29 2.07; Ti 0.00 2.07 -2.30; Ti -2.16 -0.10 -2.27; Ti 2.16 -0.10 -2.28; Ti 2.16 -2.28 -0.10; Ti -2.16 -2.28 -0.10; Ti 0.00 -2.26 -2.26"}, "the highest saddle, in r²SCAN": {"on a hop in which": "an atom of Ti moves 2.79 Å", "that atom's nearest atoms' distances, Å": {"N": [1.86, 1.86, 2.09, 2.14]}, "guest's nearest atoms' distances, Å": {"N": [2.06, 2.13, 2.13, 2.15, 2.19, 2.2]}, "guest's Bader charge, e": 2.26, "guest's Bader volume, Å³": 10.6, "guest's moment, μB": 0.0, "relaxation volume, Å³": 11.3, "atoms around the guest (x y z from it, Å)": "N 0.01 2.05 -0.22; N 0.08 -0.04 2.13; N -2.13 -0.10 -0.10; N 2.14 -0.12 -0.13; N -0.01 -0.11 -2.19; N 0.00 -2.20 -0.10; Ti -2.18 2.07 -0.07; Ti -2.21 -0.06 2.07; Ti 2.19 2.09 -0.19; Ti 2.31 -0.25 1.95; Ti 0.00 -2.27 2.07; Ti 0.00 2.06 -2.29; Ti 2.16 -0.12 -2.27; Ti -2.16 -2.27 -0.10; Ti -2.17 -0.09 -2.27; Ti 2.16 -2.30 -0.13; Ti 0.00 -2.27 -2.25"}, "path": {"about": "Energies here are r²SCAN's with the quicker settings, over form A, which is the lowest with the final ones. These hops can be repeated without end, and each round advances the guest by 1.5 Å along [1 0 1] on average.", "forms": {"A": {"energy, eV": 0.0, "form": "The guest is on a site of Ti, 0.15 Å from its centre. Empty site: Ti (2.8 Å from the guest)."}, "B": {"energy, eV": 0.29, "form": "The guest is on a site of Ti, 0.01 Å from its centre. Empty site: Ti (5.2 Å from the guest)."}}, "hops": [{"from": "A", "to": "B", "in which": "an atom of Ti moves 2.79 Å", "top, eV": 3.78}, {"from": "B", "to": "A", "in which": "an atom of Ti moves 2.79 Å", "top, eV": 3.78}, {"from": "A", "to": "A", "in which": "the guest moves 2.69 Å", "top, eV": 2.73}]}, "run_times": ["r²SCAN relaxation of the perfect supercell, in our DFT code (128 atoms): 56 s on 16 vCPUs (AMD EPYC).", "r²SCAN single points at the full cutoff, on the fine mesh with a search for lower electronic states, and on the coarse mesh, in our DFT code, 2 runs (127 to 128 atoms): 344 to 407 s each on 32 vCPUs (AMD EPYC).", "single points in PBEsol, RPBE, optB86b-vdW, in our DFT code, 2 runs (127 to 128 atoms): 116 to 128 s each on 8 vCPUs (AMD EPYC).", "relaxations of a reference crystal or molecule in each functional, in our DFT code, 8 runs (2 to 6 atoms): 6 to 54 s each on 8 vCPUs (AMD EPYC).", "a search for forms and paths with the learned potential PET-OMat-S 1.0, which only proposes structures (127 atoms): 405 s on 8 vCPUs (AMD EPYC).", "a stretch of the search for the lowest path, which is many r²SCAN relaxations and elastic bands, in our DFT code (127 atoms): 126 s on one H100.", "r²SCAN single points at the full cutoff, on the fine mesh with a search for lower electronic states, and on the coarse mesh, in our DFT code, 5 runs (127 to 128 atoms): 34 to 43 s each on one H100.", "single points in PBEsol, RPBE, optB86b-vdW, in our DFT code, 2 runs (127 to 128 atoms): 11 to 29 s each on one H100.", "a search for single sites' forms with the learned potential PET-OMat-S 1.0, which only proposes structures, 2 runs (127 to 128 atoms): 77 to 436 s each on 4 vCPUs (AMD EPYC).", "r²SCAN relaxations of one site, in our DFT code, 2 runs (127 to 128 atoms): 64 to 98 s each on 8 vCPUs (AMD EPYC, Intel Xeon 6975P-C)."]}